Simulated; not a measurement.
{"formula": "Rb2PbThSe4", "space_group": "P2/m", "property": "phonon spectrum", "method": {"name": "harmonic phonons by finite displacements in r²SCAN+rVV10", "program": "The DFT code for the forces and phonopy 4.13 for the interpolation, with our own scripts for the force constants and sums", "known_error": "In our tests of r²SCAN on insulators without moments, the highest optical frequency at Γ, without any longitudinal shift, was typically 1.3% from the measured one (91 crystals) and the entropy at 298 K 1.2% (62), with nine in ten within about 6 and 4%, but one soft polar mode was 30% too low."}, "notes": ["The force constants are from frozen waves at 8 distinct wavevectors, on a superlattice that is at least 8 Å across.", "The LO–TO splitting is from Born charges and ε∞ found by perturbation theory with r²SCAN.", "The optical frequencies at Γ are without the shift of the longitudinal modes.", "On a superlattice under 10 Å across the displacements may be off by 5% or more, since it has few of the long waves on which they rest.", "The sums over the modes are given whether or not the crystal survives to each temperature, and leave out anharmonicity and thermal expansion.", "An instability between the calculated wavevectors could be missed, as could a weak one to a uniform strain.", "The Debye temperature is that of a Debye spectrum with the same mean frequency, and can lie far from the usual one, which rests on the sound waves.", "The dispersion's lines are in the reciprocal axes of the conventional cell, and run from Γ up to the wave that doubles the primitive cell. A point with * is interpolated, which is least sure for the lowest branches, and can make a real mode imaginary. At ζ = 0 the longitudinal modes have their shift for that direction. On a superlattice under 10 Å across, a low mode with * can be off by half or more, as one was in our test of HfVGe.", "Wavevectors q are in the reciprocal axes of the conventional cell.", "The vibrations are calculated without spin–orbit coupling, which can shift them with such heavy atoms."], "caution": "The crystal's structure or ground state is in some doubt; see the notes after the results.", "structure": {"cell": {"a": 7.649, "b": 4.393, "c": 8.235, "beta": 107.54}, "sites": [["Rb", "1a", 0, 0, 0], ["Rb", "1e", 0.5, 0.5, 0], ["Pb", "1f", 0, 0.5, 0.5], ["Th", "1g", 0.5, 0, 0.5], ["Se", "2m", 0.2542, 0, 0.7057], ["Se", "2n", 0.2792, 0.5, 0.2973]], "relaxed_in": "r²SCAN+rVV10", "starting_structure": "a calculated one from the Alexandria database"}, "values": {"has_imaginary_modes": false, "highest_frequency_cm-1": 198, "optical_frequencies_at_gamma_cm-1": [44, 46, 57, 58, 64, 67, 75, 93, 103, 103, 112, 112, 114, 123, 126, 128, 134, 140, 157, 161, 172], "highest_longitudinal_frequency_at_gamma_cm-1": 198, "frequencies_at_zone_boundary_cm-1": {"q = (1/2, 0, 1/2)": [26, 34, 35, 35, 53, 55, 59, 63, 75, 76, 92, 99, 102, 107, 112, 125, 127, 127, 129, 129, 152, 160, 177, 180], "q = (0, 0, 1/2)": [29, 29, 47, 48, 55, 56, 57, 64, 78, 80, 82, 91, 93, 98, 116, 118, 122, 126, 129, 138, 149, 158, 177, 181], "q = (1/2, 0, 0)": [38, 42, 42, 44, 57, 64, 65, 66, 66, 71, 81, 88, 96, 98, 118, 124, 130, 131, 134, 137, 144, 158, 177, 190], "q = (1/2, 1/2, 1/2)": [41, 41, 47, 48, 52, 58, 71, 75, 76, 79, 95, 104, 110, 113, 113, 118, 120, 132, 133, 134, 135, 156, 159, 176], "q = (1/2, 1/2, 0)": [42, 48, 54, 58, 60, 62, 74, 80, 80, 84, 88, 88, 96, 103, 114, 120, 122, 133, 134, 136, 140, 157, 160, 175], "q = (0, 1/2, 0)": [43, 44, 52, 59, 64, 66, 71, 75, 76, 83, 84, 102, 103, 111, 112, 121, 122, 129, 133, 135, 142, 157, 159, 175], "q = (0, 1/2, 1/2)": [44, 53, 54, 56, 69, 69, 71, 77, 79, 80, 84, 89, 99, 104, 113, 120, 130, 132, 133, 135, 138, 157, 159, 175]}, "dispersion_cm-1": {"(ζ, 0, 0)": {"ζ = 0": [0, 0, 0, 44, 46, 57, 60, 64, 68, 76, 103, 103, 108, 112, 114, 122, 126, 128, 133, 134, 140, 161, 172, 193], "ζ = 1/8*": [12, 13, 18, 44, 48, 58, 60, 64, 67, 76, 100, 101, 105, 111, 113, 124, 126, 128, 132, 136, 140, 160, 173, 193], "ζ = 1/4*": [24, 24, 36, 44, 50, 58, 61, 63, 66, 75, 95, 96, 100, 105, 116, 125, 128, 129, 132, 138, 142, 159, 175, 192], "ζ = 3/8*": [33, 34, 43, 49, 52, 58, 64, 65, 66, 74, 86, 91, 97, 100, 117, 125, 130, 130, 134, 138, 144, 158, 176, 191], "ζ = 1/2": [38, 42, 42, 44, 57, 64, 65, 66, 66, 71, 81, 88, 96, 98, 118, 124, 130, 131, 134, 137, 144, 158, 177, 190]}, "(0, ζ, 0)": {"ζ = 0": [0, 0, 0, 45, 46, 58, 61, 65, 67, 75, 93, 103, 111, 111, 112, 114, 123, 128, 134, 140, 157, 161, 172, 184], "ζ = 1/8*": [16, 20, 34, 49, 54, 58, 63, 66, 70, 74, 92, 102, 108, 111, 112, 115, 123, 129, 131, 139, 155, 160, 169, 184], "ζ = 1/4*": [30, 36, 53, 56, 59, 64, 66, 69, 72, 86, 88, 97, 104, 110, 111, 119, 123, 127, 130, 139, 147, 158, 162, 183], "ζ = 3/8*": [40, 43, 54, 60, 62, 63, 70, 74, 79, 80, 89, 100, 103, 110, 111, 121, 122, 128, 131, 139, 140, 157, 158, 179], "ζ = 1/2": [43, 44, 52, 59, 64, 66, 71, 75, 76, 83, 84, 102, 103, 111, 112, 121, 122, 129, 133, 135, 142, 157, 159, 175]}, "(0, 0, ζ)": {"ζ = 0": [0, 0, 0, 44, 46, 57, 58, 64, 67, 77, 94, 103, 105, 112, 114, 116, 126, 128, 128, 134, 140, 158, 172, 184], "ζ = 1/8*": [10, 10, 16, 44, 48, 58, 58, 64, 68, 77, 93, 101, 104, 112, 113, 117, 124, 126, 128, 136, 141, 158, 173, 184], "ζ = 1/4*": [19, 20, 31, 45, 51, 57, 59, 62, 71, 78, 90, 96, 100, 106, 116, 117, 121, 126, 129, 138, 145, 158, 174, 183], "ζ = 3/8*": [26, 26, 43, 46, 55, 56, 57, 63, 75, 78, 86, 92, 96, 101, 116, 117, 121, 126, 129, 138, 148, 158, 176, 182], "ζ = 1/2": [29, 29, 47, 48, 55, 56, 57, 64, 78, 80, 82, 91, 93, 98, 116, 118, 122, 126, 129, 138, 149, 158, 177, 181]}}, "density_of_states": {"bin_width_cm-1": 10, "percent_of_modes": [0, 0, 1, 3, 8, 10, 8, 9, 6, 6, 7, 8, 8, 10, 3, 5, 2, 4, 1, 0]}, "mean_frequency_cm-1": 99, "mean_frequency_by_element_cm-1": {"Rb": 78, "Pb": 61, "Th": 96, "Se": 120}, "debye_temperature_of_the_mean_frequency_K": 190, "widest_gap_cm-1": 0, "zero_point_energy_meV_per_atom": 18.4, "vibrational_free_energy_meV_per_atom": {"50 K": 17, "100 K": 9, "200 K": -21, "298 K": -64, "600 K": -238, "1000 K": -529}, "vibrational_entropy_J_per_K_mol_atoms": {"50 K": 8.6, "100 K": 20.8, "200 K": 36.4, "298 K": 46.1, "600 K": 63.3, "1000 K": 76.0}, "isochoric_heat_capacity_J_per_K_mol_atoms": {"50 K": 13.6, "100 K": 20.8, "200 K": 23.8, "298 K": 24.4, "600 K": 24.8, "1000 K": 24.9}, "isochoric_specific_heat_at_298_K_J_per_g_K": 0.211, "mean_on_site_force_constant_N_per_m": {"Rb": 33, "Pb": 55, "Th": 157, "Se": 73}, "rms_displacement_along_one_axis_at_298_K_Å": {"Rb": 0.138, "Pb": 0.122, "Th": 0.091, "Se": 0.106}, "rms_displacement_along_one_axis_at_0_K_Å": {"Rb": 0.053, "Pb": 0.04, "Th": 0.032, "Se": 0.045}, "rms_displacement_by_axis_at_298_K_Å": {"Rb": {"a": 0.146, "b": 0.14, "c": 0.13}, "Pb": {"a": 0.119, "b": 0.122, "c": 0.122}, "Th": {"a": 0.093, "b": 0.081, "c": 0.098}, "Se": {"a": 0.108, "b": 0.104, "c": 0.106}}}, "ground_state": {"method": "r²SCAN+rVV10", "program": "dft", "energy_above_hull_meV_per_atom": 0, "magnetic_order": "none"}, "notes_on_the_results": {"notes": ["The zone's boundary is listed only where a wave doubles the cell. The softest mode there has 42% of its kinetic energy on Pb, 36% on Se and 22% on Rb. Rb moves furthest.", "The spectrum has no gap wider than 6 cm⁻¹.", "The remaining notes are on the crystal's structure and ground state.", "Spin–orbit coupling narrows the gap in r²SCAN+rVV10 little, if at all. In our tests on such compounds of Pb, Bi or Po, that gap was typically 20 to 30% narrower than HSE06's, which may itself be too wide."]}, "run_times": {"this_property": ["r²SCAN+rVV10 single point, 25 runs (8 atoms, 96 k-points): 26 to 71 s each on 4 vCPUs (Intel Xeon), summing to 21 min.", "r²SCAN+rVV10 single point, 53 runs (16 atoms, 48 k-points): 14 to 59 s each on 16 vCPUs, summing to 26 min.", "r²SCAN DFPT permittivity and Born charges with their ground state (8 atoms, 54 k-points, further k-points of its own for the field's response): 26 s on 16 vCPUs (Intel Xeon).", "phonopy, phonon spectrum and thermal properties from given force constants (8 atoms): 1 s on 4 vCPUs (AMD EPYC).", "phonopy, phonon density of states from given force constants (8 atoms): 1 s on 4 vCPUs (AMD EPYC).", "phonopy, phonon dispersion from given force constants (8 atoms): 1 s on 4 vCPUs (AMD EPYC).", "Together these used 8.4 vCPU-hours."]}}